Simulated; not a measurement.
{"formula": "HgCdSeS", "space_group": "R3m", "property": "dielectric response", "method": {"name": "r²SCAN perturbation theory for the field, and r²SCAN+rVV10 finite displacements for the vibrations, at 0 K", "program": "dft", "known_error": "In our tests against measurements, in r²SCAN, electronic permittivities were typically 5% off (81 crystals)."}, "notes": ["The remaining notes are on the crystal's structure and ground state.", "The ground state's two gaps alone don't show whether spin–orbit coupling has inverted the bands."], "caution": "Some of these results are doubtful; see the notes after them.", "structure": {"cell": {"a": 4.239, "c": 20.782}, "sites": [["Hg", "3a", 0, 0, 0], ["Cd", "3a", 0, 0, 0.4917], ["Se", "3a", 0, 0, 0.6192], ["S", "3a", 0, 0, 0.1227]], "relaxed_in": "r²SCAN+rVV10", "starting_structure": "a calculated one from the Alexandria database"}, "values": {"static_permittivity": null, "electronic_permittivity": null, "ionic_permittivity": null, "refractive_index": null, "principal_refractive_indices": null, "birefringence": null, "reflectance_below_the_gap": null, "electronic_polarisability_Å3_per_formula_unit": null, "static_permittivity_tensor": null, "electronic_permittivity_tensor": null, "born_charges_e": null, "infrared_active_frequencies_cm-1": null, "permittivity_that_each_adds": null, "other_optical_frequencies_cm-1": null, "highest_polar_longitudinal_frequency_cm-1": null}, "ground_state": {"method": "r²SCAN+rVV10", "program": "dft", "energy_above_hull_meV_per_atom": 37, "magnetic_order": "none"}, "notes_on_the_results": {"notes": ["The numbers that follow are only as calculated, and are too unsure to count as results. In r²SCAN+rVV10 the least direct gap is only 0.17 eV, under our limit of 0.3 eV, below which the response to a field may not be converged.", "Electronic permittivity ε∞, with the ions held: 9.99 in the plane of a and b and 8.15 along c, with a mean of 9.38. Well below the gap and above the vibrations, the mean gives a refractive index of 3.062, and the birefringence is 0.305, with the lower index for a field along c. The least direct gap is only 0.17 eV in r²SCAN, whose gaps are usually too narrow, so the electronic permittivity and the figures that follow from it may be too large. In our tests r²SCAN's ε∞ was 7% above measurement in GaAs, but 29% in Cu₂O, whose band edge has d states.", "Born charges in e, as means over directions: Hg +2.86, Cd +2.31, Se −2.66, S −2.52. For a shift and a field along c they are +2.58, +2.50, −2.38 and −2.70.", "Static permittivity, with the ions free and the cell held: 18.4 in the plane of a and b and 13.7 along c, with a mean of 16.8. Of the 7.44 that the ions add to the mean permittivity, 2.90 comes from the vibration at 139 cm⁻¹ (kinetic energy 76% Se and 22% Hg), 1.66 from that at 23 cm⁻¹ (52% Cd, 31% Hg and 13% S) and 1.46 from that at 162 cm⁻¹ (54% Se and 35% Cd). The polar vibrations' mean frequency, weighted by what each adds and taken over inverse squares, is 47 cm⁻¹.", "Optical vibrations at Γ, without the longitudinal shift, in cm⁻¹: 23* (×2), 105*, 139* (×2), 162*, 234* (×2), 252*. Those marked * are infrared-active. The lowest optical vibration's kinetic energy is 52% Cd, 31% Hg and 13% S, and the highest one's 84% S and 13% Se. With the field that a long polar wave brings, the highest frequency in any direction is 272 cm⁻¹, and that vibration's kinetic energy is 92% S.", "Spin–orbit coupling may invert the bands, and these values, which leave it out, could then be far off.", "The remaining notes are on the crystal's structure and ground state.", "In r²SCAN+rVV10, a gap as narrow as this crystal's is often half the real one, or less."]}, "run_times": {"this_property": ["r²SCAN+rVV10 finite-difference Γ-point phonons with their ground state (4 atoms, 392 k-points): 42 s on 16 vCPUs (AMD EPYC).", "r²SCAN DFPT permittivity and Born charges with their ground state (4 atoms, 392 k-points, 1,568-point k-mesh for the density and further k-points of its own for the field's response): 65 s on 16 vCPUs (AMD EPYC).", "Together these used 29 vCPU-minutes."]}}